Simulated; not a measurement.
{"material": "amorphous Si₆₆Mg₁₈La₁₆ oxide", "family": "silicate, aluminate and oxynitride glasses", "design": {"Al": 0, "Mg": 18, "Sr": 0, "La": 16, "Y": 0, "Sc": 0, "Ta": 0, "Ti": 0, "nitrogen": 0}, "nominal_atomic_percent": {"Si": 24.09, "Mg": 6.57, "La": 5.84, "O": 63.5}, "method": "A learned potential (a NEP fitted to r²SCAN) cooled 16 melts of about 400 atoms from 3932 K at 7 K/ps in LAMMPS. Anions were kept from pairing in the melts, and any percentage of N in the name is of the anions. The densities and neighbours are the potential's, at 300 K, over the 16 that stayed amorphous. The mean coordination counts the anions around a cation, which lie within 3.2 Å of La, 2.7 Å of Mg and 2.1 Å of Si. The neighbours are counted in the same way. The rest are means over small cells, which the potential quenched faster. r²SCAN in the DFT code relaxed the atoms without spin, in a cell whose volume the potential had set, and HSE06 was run on the result. A gap lies between a cell's highest filled and lowest empty levels at Γ, so tail and defect states count. The formation energy is from the elements' crystals and O₂ and N₂ molecules, with no correction. The quench is many orders of magnitude faster than any real melt's, and the glass has no hydrogen or pores, so a deposited film may be denser or lighter. This composition may crystallise or unmix when it is really melted.", "check_against_measurements": {"summary": "This method's density was compared with 56 measurements on bulk silicate, aluminate and oxynitride glasses, of which 23 were new after the potential's last refit. It was 4% low on average and 11% low at worst, in the only glass with Ta, and a change between two glasses was off by 3.7% (root mean square). Only one glass had Ti, and every one with nitrogen also had Mg, Sr, Sc, Y or La. The number density is the same quantity over the known mean mass, so it has the same errors. No deposited film was compared, and nor was any gap, formation energy or coordination number.", "properties": {"density": {"bar": "met", "least_change_taken_as_resolved": "8%"}, "number density": {"bar": "met", "least_change_taken_as_resolved": "8%"}}}, "density_g_per_cm3": {"mean": 3.096, "standard_error": 0.012}, "atoms_per_nm3": {"mean": 70.01, "standard_error": 0.267}, "mean_coordination": {"mean": 4.585, "standard_error": 0.011}, "formation_energy_ev_per_atom": {"mean": -3.054, "standard_error": 0.008}, "r2scan_gap_ev": {"mean": 4.478, "standard_error": 0.076}, "hse06_gap_ev": {"mean": 5.785, "standard_error": 0.094}, "each_glass_density_g_per_cm3": [3.166, 3.16, 3.035, 3.042, 3.07, 3.114, 3.141, 3.106, 3.002, 3.158, 3.03, 3.078, 3.114, 3.09, 3.11, 3.124], "neighbours": {"La": {"O": {"number": 6.896, "distance_angstrom": 2.569}}, "Mg": {"O": {"number": 4.663, "distance_angstrom": 2.074}}, "Si": {"O": {"number": 4.003, "distance_angstrom": 1.631}}}, "small_cells": {"asked": 6, "relaxed": 6, "with_hse06": 6, "whose_relaxation_ended_early": 0, "with_crystalline_order": 0}, "run_times": ["a learned potential's quench at 7 K/ps in LAMMPS, 4 melts to a run, 4 runs (400 atoms): 4,060 to 4,275 s each on 4 vCPUs (AMD EPYC).", "a learned potential's quench of 6 small cells in LAMMPS (77 atoms): 297 s on 4 vCPUs (AMD EPYC).", "r²SCAN relaxation, 6 runs (77 to 82 atoms): 37 to 108 s each on 16 vCPUs (AMD EPYC, Intel Xeon).", "r²SCAN single point, 6 runs (77 to 82 atoms): 7 to 16 s each on 16 vCPUs (Intel Xeon).", "HSE06 single point, 6 runs (77 to 82 atoms): 15 to 29 s each on 16 vCPUs (Intel Xeon)."]}